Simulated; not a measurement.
{"formula": "Ca3PdGa3Sn2", "space_group": "P-62m", "property": "relaxed structure and formation energy", "method": {"name": "r²SCAN", "program": "dft", "known_error": "On alloys and other crystals with few anions or none in our tests, it missed measured formation enthalpies by 0.05 eV per atom and volumes by 1.5% on average. Its competing phases and elements may have used any of our builds. Put on one zero, their energies agreed within 0.13 meV per atom in nine of ten, but about one magnetic run in fifty ended in another state."}, "notes": ["A learned potential took the relaxation's first steps, and DFT finished it. No distortion of lower symmetry was looked for, except any that an order of spins or orbitals brings, so the crystal may be unstable against one.", "The values with spin–orbit coupling rest on a further run, with no atom moved. All the others leave it out.", "The hull is built from a list of measured and predicted phases of these elements, in the same method. Most of those were relaxed by a learned potential and then loosely by DFT, which in a few left the potential's cell as it was.", "In our tests the cohesive energies of 22 transition metals missed by 0.4 eV per atom on average, and a compound carries its elements' errors in proportion.", "The states at the Fermi level are averaged over about 0.1 eV.", "Our list of phases has no other structure of this formula, so none was compared.", "r²SCAN puts grey tin, the reference for Sn, about 0.1 eV per atom too far below white tin, the metal (against the real difference in Mehl et al., arXiv:2010.07168). So a metal's formation energy can be about 0.1 eV too high for each Sn atom, as our fit to measured intermetallics also finds, with a wide scatter. That changes its energy above the hull only where elemental Sn is a competing phase."], "values": {"formation_energy_eV_per_atom": -0.626, "energy_above_hull_meV_per_atom": 70, "cohesive_energy_eV_per_atom": 3.45, "band_gap_eV": 0.0, "states_at_fermi_level_per_eV_per_atom": 0.3, "unenhanced_sommerfeld_coefficient_mJ_per_K2_per_mol_of_atoms": 0.71, "density_g_per_cm3": 5.48, "volume_Å3_per_atom": 22.67, "magnetic_order": "none", "formation_energy_with_spin_orbit_eV_per_atom": -0.627, "band_gap_with_spin_orbit_eV": 0.0, "states_at_fermi_level_with_spin_orbit_per_eV_per_atom": 0.3, "dimensions_of_bonding": 3, "is_polar": false, "nearest_neighbours_Å": {"Ga–Ga": 2.77, "Pd–Ga": 2.77, "Ga–Sn": 2.89, "Ca–Pd": 2.92}, "neighbours": {"Ca": "1 Pd at 2.92 Å, 4 Sn at 3.15 Å, 6 Ga (4 at 3.40 and 2 at 3.51 Å) and 4 Ca at 3.80 Å", "Pd": "6 Ga at 2.77 Å and 3 Ca at 2.92 Å", "Ga": "2 Ga at 2.77 Å, 2 Pd at 2.77 Å, 2 Sn at 2.89 Å and 6 Ca (4 at 3.40 and 2 at 3.51 Å)", "Sn": "3 Ga at 2.89 Å and 6 Ca at 3.15 Å"}, "lowest_mixture_of_other_formulas": [{"formula": "CaPdGa3", "space_group": "Cmcm", "share_of_atoms": 0.556, "formation_energy_eV_per_atom": -0.653, "structure_is_by_analogy": true}, {"formula": "CaSn", "space_group": "Cmcm", "share_of_atoms": 0.444, "formation_energy_eV_per_atom": -0.75, "structure_is_from": "the Materials Project"}], "energy_above_that_mixture_meV_per_atom": 70}, "structure": {"cell": {"a": 7.212, "c": 4.529}, "sites": [["Ca", "3f", 0.4054, 0, 0], ["Pd", "1a", 0, 0, 0], ["Ga", "3g", 0.778, 0, 0.5], ["Sn", "2d", "1/3", "2/3", 0.5]], "relaxed_in": "r²SCAN", "before_relaxation": {"source": "a calculated one from the Alexandria database", "space_group": "P-62m", "cell": {"a": 7.268, "c": 4.57}, "sites": [["Ca", "3f", 0.4061, 0, 0], ["Pd", "1a", 0, 0, 0], ["Ga", "3g", 0.7774, 0, 0.5], ["Sn", "2d", "1/3", "2/3", 0.5]]}}, "notes_on_the_results": {"notes": ["The formation energy is relative to fcc Ca, fcc Pd (ferromagnetic in r²SCAN, unlike the real metal; the moments lower that metal by about 10 meV per Pd atom), α-Ga and grey Sn.", "No moments survive from a start with parallel spins."]}, "run_times": {"relaxation_and_ground_state": ["The learned potential PET-MAD, first guess at the structure, which DFT may not use (9 atoms): 9 s on 4 vCPUs (Intel Xeon).", "r²SCAN single point, 4 runs (9 atoms): from 10 s (200 k-points, light settings) to 25 s (539 k-points) on 4 vCPUs (AMD EPYC), summing to 68 s.", "r²SCAN relaxation (9 atoms, 225 k-points, 4 steps): 23 s on 4 vCPUs (AMD EPYC).", "r²SCAN relaxation (9 atoms, 539 k-points, 5 steps): 14 s on 16 vCPUs (AMD EPYC).", "r²SCAN single point with band energies (9 atoms, 324 k-points, bands at 116 k-points): 16 s on 16 vCPUs (AMD EPYC).", "r²SCAN single point with density of states (9 atoms, 112 k-points, 896-point k-mesh for the density of states): 19 s on 4 vCPUs (AMD EPYC).", "r²SCAN+SOC single point with density of states (9 atoms, 112 k-points, 896-point k-mesh for the density of states): 25 s on 16 vCPUs (AMD EPYC).", "Together these used 23 vCPU-minutes."]}}